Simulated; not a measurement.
{"formula": "Hg2Ni2OF6", "space_group": "Fd-3m", "property": "band gap", "method": {"name": "HSE06, without phonons or spin–orbit coupling, but for the values that name the coupling", "program": "dft", "known_error": "In our tests on 44 magnetic insulators of 3d metals, HSE06 missed the measured gap, mostly an edge of absorption, by 0.7 eV on average, and was usually too wide."}, "notes": ["That is with the moments along c, and is only an estimate, since a magnet's band edges may be other states in the two methods.", "The remaining notes are on the crystal's structure and ground state.", "r²SCAN+U can choose the wrong magnetic order, or give one to a crystal that really has none."], "structure": {"origin_choice": 2, "cell": {"a": 10.363}, "sites": [["Hg", "16c", 0, 0, 0], ["Ni", "16d", 0.5, 0.5, 0.5], ["O", "8a", 0.125, 0.125, 0.125], ["F", "48f", 0.426, 0.125, 0.125]], "relaxed_in": "r²SCAN+U (U = 2.4 eV on Ni)", "starting_structure": "a measured one from the Crystallography Open Database"}, "values": {"band_gap_eV": 2.1, "gap_type": "direct", "valence_top_at": "Γ", "conduction_bottom_at": "Γ", "least_direct_gap_eV": 2.1, "band_gap_with_spin_orbit_eV": 2.0, "sizes_of_the_largest_moments_within_atomic_spheres_μB": {"Ni": 1.75}}, "ground_state": {"method": "r²SCAN+U", "program": "dft", "energy_above_hull_meV_per_atom": 0, "band_gap_eV": 1.09, "band_gap_with_spin_orbit_eV": 0.99, "magnetic_order": "antiferromagnetic"}, "notes_on_the_results": {"notes": ["The gap with spin–orbit coupling is HSE06's, less the 0.10 eV that the coupling takes from the gap in r²SCAN+U on this structure."]}, "run_times": {"this_property": ["HSE06 single point with band energies (22 atoms, 3×3×3 k-mesh, bands at 4 k-points, spin-polarised): 76 s on 16 vCPUs (AMD EPYC)."]}}